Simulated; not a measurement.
{"formula": "MnB", "space_group": "Pnma", "property": "relaxed structure and ground state", "method": {"name": "r²SCANh", "program": "dft", "in_general": "The crystal is relaxed with density functional theory in a plane-wave PAW code, using r²SCANh, a hybrid of r²SCAN with a tenth of exact exchange, with spin. DFT starts from a learned potential's guess (PET-MAD or PET-OMat) where that lies near the starting structure, and from the starting structure too where the guess goes far. A few collinear magnetic orders are tried wherever a moment survives, and the relaxation keeps the starting symmetry unless such an order lowers it. All this is at 0 K, for perfectly ordered crystals, without zero-point energy, spin–orbit coupling, a Hubbard U or long-range dispersion forces. Here r²SCAN relaxes each crystal first and searches its magnetic orders. r²SCANh then relaxes it again on a coarser k-mesh, and its energy is corrected to the usual mesh by the change that r²SCAN shows between the two. That leaves an error of about 2 meV per atom in an insulator, and up to 20 in a metal. Where both functionals give a crystal no moments and a gap of over 0.15 eV, and r²SCAN shows that the coarser mesh displaces its structure, that is corrected in the same way.", "caveats": ["In a magnetic alloy or element, r²SCANh has several states of the d orbitals, and one of lower symmetry may lie below this one. In our tests in HSE06 one did in four of eight such metals, by 0.04 to 0.21 eV per atom. Opposed spins can themselves lower the symmetry and reach such a state, so the difference between the two orders may be off by as much."]}, "notes": ["In a magnetic alloy or element, r²SCANh has several states of the d orbitals, and one of lower symmetry may lie below this one. In our tests in HSE06 one did in four of eight such metals, by 0.04 to 0.21 eV per atom. Opposed spins can themselves lower the symmetry and reach such a state, so the difference between the two orders may be off by as much.", "r²SCANh began from r²SCAN's result, and ran on a coarser k-mesh. Its energy is corrected to the usual mesh by the change that r²SCAN shows between the two, which in a metal leaves it uncertain by 5 to 20 meV per atom."], "structure": {"cell": {"a": 5.56, "b": 2.942, "c": 4.112}, "sites": [["Mn", "4c", 0.1758, 0.25, 0.1217], ["B", "4c", 0.034, 0.25, 0.6181]], "relaxed_in": "r²SCANh", "starting_structure": "a measured one from the Crystallography Open Database", "before_relaxation": {"space_group": "Pnma", "cell": {"a": 5.563, "b": 2.977, "c": 4.147}, "sites": [["Mn", "4c", 0.1759, 0.25, 0.1208], ["B", "4c", 0.0341, 0.25, 0.6128]]}}, "values": {"volume_Å3_per_atom": 8.41, "density_g_per_cm3": 6.49, "formation_energy_eV_per_atom": -0.242, "band_gap_eV": 0.0, "magnetic_order": "ferromagnetic", "net_spin_moment_μB_per_formula_unit": 2.28, "largest_atomic_spin_moment_μB": 2.43}, "measured": ["Measured at 300 K: a = 5.563 Å, b = 2.977 Å and c = 4.147 Å (Bocarsly et al., Chemistry of Materials, 2019; COD 4003013). The relaxed volume is 2.1% smaller. In the measured cell, the relaxed fractional coordinates put every atom within 0.03 Å of its measured place."], "notes_on_the_results": {"notes": ["Relaxed MnB: space group Pnma, 8 atoms in the primitive cell, 8.41 Å³ per atom, 6.49 g/cm³", "Neighbours: Mn has 7 B at 2.16 to 2.22 Å and 10 Mn at 2.64 to 2.97 Å. B has 2 B at 1.80 Å (109° apart) and 7 Mn at 2.16 to 2.22 Å.", "Formation energy: −0.242 eV per atom, from antiferromagnetic δ-Mn (space group Im-3m, not its usual form) and α-rhombohedral B (space group R-3m).", "Magnetism: ferromagnetic, with a net moment of 2.28 μB per formula unit (μ₀M = 1.580 T). The moments within atomic spheres, whose radii are about 0.4 of each atom's shortest bond and so grow with it, are Mn 2.43, B −0.15 μB. r²SCAN searched the magnetic orders from 18 collinear starts, and its best with opposed spins was then relaxed in r²SCANh too. In r²SCANh that lies 69 meV per Mn above parallel spins, give or take 40 on these k-meshes. In r²SCAN itself, the best order with opposed spins lies 114 meV per Mn above parallel spins.", "r²SCAN had relaxed the crystal to 8.32 Å³ per atom.", "Band gap (r²SCANh): none, so it is a metal."]}, "run_times": {"this_calculation": ["r²SCAN single point, 16 runs: from 6 s (8 atoms, 120 k-points, spin-polarised) to 13 s (8 atoms, 480 k-points, spin-polarised, light settings) on 4 vCPUs (AMD EPYC), summing to 2.6 min.", "r²SCAN single point, 14 runs (spin-polarised): from 4 s (16 atoms, 240 k-points, light settings) to 39 s (16 atoms, 648 k-points) on 16 vCPUs (AMD EPYC), summing to 2.1 min.", "r²SCAN relaxation, 5 runs (spin-polarised): from 8 s (8 atoms, 540 k-points, 6 steps) to 62 s (16 atoms, 324 k-points, 8 steps) on 16 vCPUs (AMD EPYC), summing to 1.9 min.", "r²SCANh single point, 6 runs (spin-polarised): from 64 s to 4.2 min (both of those: 8 atoms, 216 k-points) on 16 vCPUs, summing to 14 min.", "r²SCANh relaxation, 2 runs (spin-polarised): 6.3 min (8 atoms, 216 k-points, 8 steps) and 18 min (16 atoms, 108 k-points, 9 steps) on 16 vCPUs (AMD EPYC).", "Together these used 11 vCPU-hours."]}}